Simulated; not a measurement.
{"formula": "C10H8O4", "space_group": "P-1", "property": "spin–orbit splittings at the band edges", "method": {"name": "r²SCAN with spin–orbit coupling", "program": "dft", "known_error": "In our tests on 11 semiconductors with no atom heavier than tellurium, r²SCAN's split-off energies were typically 5% under the measured ones (in Carrier and Wei, arXiv:cond-mat/0403409), while its gaps are usually too narrow, and its spin splittings have had only one test against measurement (Sakano et al., arXiv:1205.3005)."}, "notes": ["The bands, and so the gap, were made self-consistent with spin–orbit coupling, with no atom moved.", "The crystal has an inversion, which with time reversal keeps every level twofold, so no band's spins are split.", "Coordinates of k are in the reciprocal axes of the conventional cell.", "The remaining notes are on the crystal's structure and ground state.", "In a crystal of molecules, the gap in r²SCAN+rVV10 was typically 35 to 45% narrower than by G₀W₀ in our tests."], "values": {"r²SCAN_gap_without_the_coupling_eV": 2.53, "r²SCAN_gap_with_the_coupling_eV": 2.53, "valence_top_at": "zone-boundary point k = (0.5, 0, 0.5)", "conduction_bottom_at": "zone-boundary point k = (0.5, 0, 0.5)", "valence_spin_splitting_meV": 0, "valence_spin_splitting_coefficient_α_eV_Å": 0, "conduction_spin_splitting_meV": 0, "conduction_spin_splitting_coefficient_α_eV_Å": 0}, "structure": {"cell": {"a": 6.778, "b": 8.011, "c": 9.022, "alpha": 74.84, "beta": 83.45, "gamma": 64.83}, "sites": [["C", "2i", 0.1777, 0.4162, 0.307], ["C", "2i", 0.1811, 0.3478, 0.1792], ["C", "2i", 0.2004, 0.2988, 0.4531], ["C", "2i", 0.2088, 0.1608, 0.1974], ["C", "2i", 0.2268, 0.1106, 0.4727], ["C", "2i", 0.232, 0.0424, 0.3432], ["C", "2i", 0.254, 0.0103, 0.7783], ["C", "2i", 0.2527, 0.9877, 0.623], ["C", "2i", 0.2898, 0.7952, 0.678], ["C", "2i", 0.2923, 0.8032, 0.8409], ["H", "2i", 0.1584, 0.5611, 0.2916], ["H", "2i", 0.1669, 0.4401, 0.0654], ["H", "2i", 0.1993, 0.3507, 0.5527], ["H", "2i", 0.2139, 0.1084, 0.0971], ["H", "2i", 0.2573, 0.8961, 0.3577], ["H", "2i", 0.3709, 0.5293, 0.6892], ["H", "2i", 0.3763, 0.2744, 0.8063], ["H", "2i", 0.4602, 0.6704, 0.124], ["O", "2i", 0.2323, 0.1385, 0.8372], ["O", "2i", 0.3144, 0.6652, 0.6112], ["O", "2i", 0.3143, 0.6926, 0.9653], ["O", "2i", 0.4679, 0.3456, 0.7818]], "relaxed_in": "r²SCAN+rVV10", "starting_structure": "a measured one from the Crystallography Open Database"}, "ground_state": {"method": "r²SCAN+rVV10", "program": "dft", "energy_above_hull_meV_per_atom": 265, "magnetic_order": "none"}, "notes_on_the_results": {"notes": ["Without the coupling, neither edge is a threefold level that lies clear of the other bands, so no split-off energy is given.", "The remaining notes are on the crystal's structure and ground state.", "Its volume ends 6% smaller than in the measured structure from which it began. The calculation leaves out thermal and zero-point expansion.", "Another structure of this formula, one from the Materials Project in space group P-1 too, whose strongest bonds, judged by their lengths, form chains, lies 42 meV per atom below the crystal."]}, "run_times": {"this_property": ["r²SCAN single point, 2 runs (44 atoms): 8 s (24 k-points) and 21 s (100 k-points) on 16 vCPUs (Intel Xeon).", "r²SCAN single point with band energies, 3 runs (44 atoms, 24 k-points): from 8 s (bands at 15 k-points) to 19 s (bands at 108 k-points) on 16 vCPUs (Intel Xeon), summing to 41 s.", "r²SCAN+SOC single point with band energies (44 atoms, 24 k-points, with a search for the band edges over many further k-points): 26 s on 16 vCPUs (Intel Xeon).", "Together these used 26 vCPU-minutes."]}}